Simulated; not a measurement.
{"formula": "MgFe2O4", "space_group": "Cmcm", "property": "magnetic ordering temperature, exchange couplings and magnons", "method": {"name": "r²SCAN linear response, with a classical Monte Carlo", "program": "The DFT code and UppASD 6.0.2"}, "notes": ["These values belong to the calculated collinear order, which may well not be the real one, and another order would have others.", "The spins are turned slightly, with all the electrons free to relax, and the energy is mapped on E = −Σ J e·e over pairs of unit vectors, so a positive J favours parallel spins.", "The response leaves out the U with which the crystal was relaxed.", "The model leaves out anisotropy, which can hold a collinear order against a small gain.", "The Curie–Weiss temperature is much rougher than an ordering temperature, and can have the wrong sign where couplings compete.", "A coupling's neighbours are the number of such pairs that an atom of its first site has, on average.", "With the same couplings, quantum spins S would have mean-field and Curie–Weiss temperatures (S + 1)/S times as large as these classical ones.", "An element's sites are numbered as they come in the structure.", "The remaining notes are on the crystal's structure and ground state.", "In our tests on oxides, the gap in r²SCAN with a U missed measured ones by 0.5 eV on average, and was about as often too wide as too narrow.", "r²SCAN+U can choose the wrong magnetic order, or give one to a crystal that really has none."], "caution": "Some of these results are doubtful; see the notes after them.", "structure": {"cell": {"a": 2.89, "b": 9.626, "c": 9.823}, "sites": [["Mg", "4c", 0, 0.1142, 0.25], ["Fe", "8f", 0, 0.368, 0.0754], ["O", "4a", 0, 0, 0], ["O", "4c", 0, 0.4627, 0.25], ["O", "8f", 0, 0.2735, 0.6158]], "relaxed_in": "r²SCAN+U (U = 2.5 eV on Fe)", "starting_structure": "a calculated one from the Open Quantum Materials Database"}, "values": {"neel_temperature_K": null, "mean_field_temperature_K": null, "curie_weiss_temperature_K": -571, "model_keeps_the_order": false, "magnon_bandwidth_meV": null, "mean_spins_with_what_they_induce_μB": {"Fe": 4.83}, "chief_couplings": [{"pair": "Fe–Fe", "distance_Å": 2.89, "neighbours": 2, "spins": "parallel", "J_meV": -5.0}, {"pair": "Fe–Fe", "distance_Å": 2.94, "neighbours": 1, "spins": "opposed", "J_meV": 5.4}, {"pair": "Fe–Fe", "distance_Å": 3.07, "neighbours": 2, "spins": "parallel", "J_meV": -1.2}, {"pair": "Fe–Fe", "distance_Å": 3.43, "neighbours": 1, "spins": "opposed", "J_meV": -43.4}, {"pair": "Fe–Fe", "distance_Å": 4.12, "neighbours": 2, "spins": "opposed", "J_meV": -41.4}, {"pair": "Fe–Fe", "distance_Å": 6.48, "neighbours": 2, "spins": "opposed", "J_meV": -1.2}, {"pair": "Fe–Fe", "distance_Å": 6.48, "neighbours": 4, "spins": "opposed", "J_meV": -0.6}]}, "ground_state": {"method": "r²SCAN+U", "program": "dft", "energy_above_hull_meV_per_atom": 100, "magnetic_order": "antiferromagnetic"}, "notes_on_the_results": {"notes": ["In this calculation it is an insulator. The moment on O3 (0.37 μB) counts as induced, and not as a spin. Induced moments are by Hirshfeld's partitioning.", "All of one atom's couplings add up to: Fe +112 meV. In such a sum each counts as positive where it favours this order. The model fades them out between 7 and 14 Å, and each sum is of the faded ones, though the chief couplings are given whole. In the model, parallel spins lie 130 meV per spin above this order, with the structure held.", "Cooled in UppASD, the model ends in a spiral or canted state, 14 meV per spin below this order. That gain is 19.5% of the cooled state's energy. In that state the Fe–Fe pairs at 2.89 Å that are parallel in this order have a mean cosine of −1.00, and the Fe–Fe pairs at 2.94 Å that are opposed in this order have a mean cosine of +1.00.", "In a classical Monte Carlo (UppASD) the cooled state orders at 257 K, against 539 K in mean field. Since that state isn't the collinear order that was calculated, neither of its temperatures is given as a value. Couplings from small turns may not hold so far from the calculated order, so they suggest only that turning some spins would lower it. In one direction its order has next to no stiffness, since its layers or chains are hardly coupled or since couplings cancel, and a lone layer or chain of such spins never quite orders. So the Monte Carlo's figure is only an estimate: the temperature at which the order spreads across the finite sample that was simulated, or across one of its layers. Whether and where the real crystal orders would depend on its anisotropy and on quantum fluctuations, which are left out.", "The response is on a k-mesh of 108 points, with a smearing of 0.05 eV.", "For Cr, Mn, Fe and Ni, r²SCAN's couplings are usually too strong (judging by Alaei et al., arXiv:2504.15764). Classical spins order too low, which partly hides that in the temperature.", "The remaining notes are on the crystal's structure and ground state.", "The crystal lies 100 meV per atom above another structure of this formula, one from the Materials Project in space group P4_122."]}, "run_times": {"this_property": ["r²SCAN single point (28 atoms, 81 k-points, spin-polarised, light settings): 6 s on 16 vCPUs (AMD EPYC).", "r²SCAN single point with exchange couplings (28 atoms, 108 k-points, spin-polarised): 3.2 min on 16 vCPUs (Intel Xeon).", "UppASD, classical Heisenberg Monte Carlo temperature scan with the model's ground state (8 spins and 1,320 couplings per cell, supercells of some thousands of spins): 9.8 min on 2 vCPUs (AMD EPYC).", "Together these used 73 vCPU-minutes."]}}